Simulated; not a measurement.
{"formula": "AgSi2BO6", "space_group": "C2/c", "property": "electric field gradients and quadrupole couplings", "method": {"name": "r²SCAN", "program": "dft", "known_error": "In our tests on 74 crystals, 83 quadrupole couplings of various elements lay typically 10% from the measured ones, and within 25% four times in five, though small ones can be far off."}, "notes": ["The gradients are for atoms at rest. Vzz is the tensor's principal value of largest size. A coupling is the size of eQVzz/h, for the isotope's tabulated quadrupole moment Q (Stone, IAEA, INDC(NDS)-0833, 2021). A site's number counts its element's sites in the structure's order.", "The remaining notes are on the crystal's structure and ground state.", "r²SCAN puts Cu's and Ag's filled d levels too high, so such a compound's gap is typically 0.8 to 1.5 eV too narrow, and can close."], "values": {"sites": {"Ag": {"Vzz_1e21_V_per_m2": -14.7, "asymmetry": 0.75}, "Si": {"Vzz_1e21_V_per_m2": -1.5, "asymmetry": 0.21}, "B": {"Vzz_1e21_V_per_m2": 0.35, "asymmetry": 0.78, "Vzz_axis": "at 72° to its shortest bond (to O)", "isotope": "11B", "quadrupole_coupling_size_MHz": 0.344, "highest_NQR_line_MHz": 0.189}, "O1": {"Vzz_1e21_V_per_m2": 9.61, "asymmetry": 0.48, "isotope": "17O", "quadrupole_coupling_size_MHz": 5.95, "highest_NQR_line_MHz": 1.71}, "O2": {"Vzz_1e21_V_per_m2": 8.44, "asymmetry": 0.73, "isotope": "17O", "quadrupole_coupling_size_MHz": 5.22, "highest_NQR_line_MHz": 1.45}, "O3": {"Vzz_1e21_V_per_m2": 10.3, "asymmetry": 0.09, "isotope": "17O", "quadrupole_coupling_size_MHz": 6.37, "highest_NQR_line_MHz": 1.91}}}, "structure": {"cell": {"a": 9.721, "b": 10.216, "c": 5.421, "beta": 119.3}, "sites": [["Ag", "4e", 0, 0.1242, 0.25], ["Si", "8f", 0.204, 0.4157, 0.1004], ["B", "4e", 0, 0.7824, 0.25], ["O", "8f", 0.0841, 0.2939, 0.0065], ["O", "8f", 0.1122, 0.1304, 0.7161], ["O", "8f", 0.1766, 0.4944, 0.8195]], "relaxed_in": "r²SCAN", "starting_structure": "a calculated one from the Alexandria database"}, "ground_state": {"method": "r²SCAN", "program": "dft", "energy_above_hull_meV_per_atom": 37, "magnetic_order": "none"}, "notes_on_the_results": {"notes": ["By Löwdin's projections, B's p orbital along the axis of Vzz holds 0.58 electrons, and the two across it 0.59 each on average. These counts move charge from anions to cations, so they compare only between sites with like neighbours, and to about 0.03 electron. In our tests an imbalance of under 0.2 electron followed the gradient poorly."]}, "run_times": {"this_property": ["r²SCAN single point with electric field gradients (20 atoms, 168 k-points): 6 s on 16 vCPUs (AMD EPYC).", "r²SCAN single point (20 atoms, 168 k-points): 14 s on 16 vCPUs (AMD EPYC).", "Together these used 5.3 vCPU-minutes."]}}